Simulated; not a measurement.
{"formula": "CaYPd5Ge2", "space_group": "P4/mmm", "property": "relaxed structure and formation energy", "method": {"name": "r²SCAN", "program": "dft", "known_error": "On alloys and other crystals with few anions or none in our tests, it missed measured formation enthalpies by 0.05 eV per atom and volumes by 1.5% on average. Its competing phases and elements may have used any of our builds. Put on one zero, their energies agreed within 0.13 meV per atom in nine of ten, but about one magnetic run in fifty ended in another state."}, "notes": ["A learned potential took the relaxation's first steps, and DFT finished it. No distortion of lower symmetry was looked for, except any that an order of spins or orbitals brings, so the crystal may be unstable against one.", "The hull is built from a list of measured and predicted phases of these elements, in the same method. Most of those were relaxed by a learned potential and then loosely by DFT, which in a few left the potential's cell as it was.", "In our tests the cohesive energies of 22 transition metals missed by 0.4 eV per atom on average, and a compound carries its elements' errors in proportion.", "The states at the Fermi level are averaged over about 0.1 eV.", "A label such as Pd1 counts that element's sites, in the structure's order.", "Our list of phases has no other structure of this formula, so none was compared."], "values": {"formation_energy_eV_per_atom": -0.752, "energy_above_hull_meV_per_atom": 71, "cohesive_energy_eV_per_atom": 4.58, "band_gap_eV": 0.0, "states_at_fermi_level_per_eV_per_atom": 0.51, "unenhanced_sommerfeld_coefficient_mJ_per_K2_per_mol_of_atoms": 1.2, "density_g_per_cm3": 8.37, "volume_Å3_per_atom": 17.77, "magnetic_order": "none", "dimensions_of_bonding": 3, "is_polar": false, "nearest_neighbours_Å": {"Pd–Ge": 2.44, "Ca–Pd": 2.93, "Pd–Pd": 2.93, "Y–Pd": 3.23}, "neighbours": {"Ca": "12 Pd (8 at 2.93 and 4 at 2.99 Å) [cuboctahedron]", "Y": "8 Pd at 3.23 Å and 8 Ge at 3.24 Å", "Pd1": "8 Pd at 2.93 Å, 4 Ca at 2.99 Å and 2 Ge at 3.23 Å", "Pd2": "2 Ge at 2.44 Å (121° apart), 2 Ca at 2.93 Å, 6 Pd (2 at 2.93 and 4 at 2.99 Å) and 2 Y at 3.23 Å", "Ge": "5 Pd (4 at 2.44 and 1 at 3.23 Å), 1 Ge at 2.45 Å and 4 Y at 3.24 Å"}, "lowest_mixture_of_other_formulas": [{"formula": "CaPd2Ge", "space_group": "Pnma", "share_of_atoms": 0.356, "formation_energy_eV_per_atom": -0.793, "structure_is_from": "Alexandria"}, {"formula": "YPd2Ge", "space_group": "Pnma", "share_of_atoms": 0.267, "formation_energy_eV_per_atom": -0.938, "structure_is_from": "the Materials Project"}, {"formula": "CaPd5Ge3", "space_group": "Pnma", "share_of_atoms": 0.2, "formation_energy_eV_per_atom": -0.67, "structure_is_from": "OQMD"}, {"formula": "YPd3", "space_group": "Pm-3m", "share_of_atoms": 0.178, "formation_energy_eV_per_atom": -0.883, "structure_is_from": "the Materials Project"}], "energy_above_that_mixture_meV_per_atom": 71}, "structure": {"cell": {"a": 4.235, "c": 8.921}, "sites": [["Ca", "1a", 0, 0, 0], ["Y", "1b", 0, 0, 0.5], ["Pd", "1c", 0.5, 0.5, 0], ["Pd", "4i", 0, 0.5, 0.2273], ["Ge", "2h", 0.5, 0.5, 0.3625]], "relaxed_in": "r²SCAN", "before_relaxation": {"source": "a calculated one from the Alexandria database", "space_group": "P4/mmm", "cell": {"a": 4.288, "c": 8.936}, "sites": [["Ca", "1a", 0, 0, 0], ["Y", "1b", 0, 0, 0.5], ["Pd", "1c", 0.5, 0.5, 0], ["Pd", "4i", 0, 0.5, 0.2279], ["Ge", "2h", 0.5, 0.5, 0.3618]]}}, "notes_on_the_results": {"notes": ["The formation energy is relative to fcc Ca, hcp Y (ferromagnetic in r²SCAN, unlike the real metal; the moments lower that metal by about 40 meV per Y atom), fcc Pd (ferromagnetic in r²SCAN, unlike the real metal; the moments lower that metal by about 10 meV per Pd atom) and diamond Ge.", "No lower state came from starting with parallel spins."]}, "run_times": {"relaxation_and_ground_state": ["The learned potential PET-MAD, first guess at the structure, which DFT may not use (9 atoms): 15 s on 4 vCPUs (Intel Xeon).", "r²SCAN single point, 5 runs (9 atoms): from 10 s (196 k-points, light settings) to 27 s (576 k-points) on 4 vCPUs (Intel Xeon), summing to 94 s.", "r²SCAN relaxation (9 atoms, 216 k-points, 6 steps): 44 s on 4 vCPUs (Intel Xeon).", "r²SCAN single point with band energies (9 atoms, 294 k-points, bands at 144 k-points): 9 s on 16 vCPUs (AMD EPYC).", "Together these used 13 vCPU-minutes."]}}